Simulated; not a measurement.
{"title": "A matched pair for the selective deposition of HfO₂: HfCp(NMe₂)₃, with AcOH as the inhibitor, on Cu(111) and on HfO₂", "precursor": "HfCp(NMe₂)₃ [(cyclopentadienyl)tris(dimethylamido)hafnium]", "inhibitor": "AcOH [acetic acid]", "co-reactant": "H₂O [water]", "series": ["Selective deposition: each precursor, after AcOH [acetic acid], on two surfaces. The first is bare Cu(111), and the second is amorphous HfO₂ with 6.7 OH per nm²", "Selective deposition: HfCp(NMe₂)₃ [(cyclopentadienyl)tris(dimethylamido)hafnium], after each inhibitor, on two surfaces. The first is bare Cu(111), and the second is amorphous HfO₂ with 6.7 OH per nm²"], "method": "Plane-wave PAW DFT, on periodic slabs. Learned potentials quenched any glass and proposed the poses and paths, and r²SCAN+rVV10 refined the lowest, so it gives the structures, bond lengths and charges. The other functionals' energies are single points on those structures, with hybrids only where the slab has a gap. A lower pose or path may exist, and only a few sorts of first reaction were searched. On a layer those were up to three sorts at what is left of the surface, and one attack on the inhibitor.", "known_errors": "Such calculations failed our test of whether they predict a measured selectivity. A kinetic rule, which we fixed beforehand, turned their energies into a call of growth on one surface, on the other, or with no selectivity. It was right for 22 of 50 published cases (44%), where always saying “no selectivity” is right for 25. Of the 25 selective cases it got 6 and had 3 backwards, and it called 9 of the other 25 selective. Where all the functionals agreed it was right for 19 of 38. On 24 further cases it got 11, as does that same guess. This tests the slabs, the energies and that rule together, and says nothing of any one energy's accuracy. The simpler comparisons of rates that are given here weren't tested themselves, and neither they nor the methods' agreement should be read as a forecast of whether or where a film grows. Each surface is one small, ideal patch, which is taken to stay as it is. A rate is that of the most reactive site that was found, however scarce, so a face with few such sites can seem as reactive as one with many. Steps, grain boundaries, dirt, later reactions, the precursor's decomposition in the gas and the growth of nuclei are left out, so a ratio of first steps' rates isn't a film's selectivity. This method's transition states missed our check against measurements: r²SCAN+rVV10 put 18 of 19, mostly of small molecules on silicon and metals, lower against the gas than experiments do, and was off by 0.38 eV on average (76% of their mean size, or 3.7 decades in a rate at 250 °C), and rev-vdW-DF2 by 0.30 eV (59%). A second check judged r²SCAN+rVV10's mean errors by pass marks that we fixed beforehand. Its measurements are mostly of small molecules, and its desorptions mostly of weakly bound ones, near 200 K. The 55 free-energy barriers to desorption from metals were 22% off, mostly too high, which passes, but is no better than guessing one value for all (rev-vdW-DF2 was 30% off, mostly too low, and misses). Without Au and Ag r²SCAN+rVV10's error is 32%, which would miss. The 31 on bare oxides and graphite were 18% off, which passes (rev-vdW-DF2 was 29% off, and misses). The 20 prefactors of desorption were 1.5 decades off, mostly too high, which only just passes, but is no better than guessing one value for all. The 16 free-energy barriers to a first reaction on metals were 26% off, mostly too low, which misses (rev-vdW-DF2 was 26% off, mostly too low, and misses). The 14 free-energy barriers to a layer's decomposition on metals were 51% off, mostly too high, which misses, and is no better than guessing one value for all (rev-vdW-DF2 was 50% off, and misses). The worst was four times too high, in a perfect layer that left its fragments no free site, and 3 more layers gave no value. The 10 chances that a precursor reacts at a collision were 4.2 decades off, too high in 8, which misses, and is no better than guessing one value for all (rev-vdW-DF2 was 4.0 decades off, too high in 8, and misses). About half of those references are our estimates from the dose that saturates a face, whereas the calculation is for its best site. The 12 chances that H₂ or CH₄ reacts at a collision with a metal were 1.6 decades off, too high in 12, which passes (rev-vdW-DF2 was 1.0 decades off, too high in 10, and passes). The 43 full layers' densities were 27% off, which misses. On metals the outcome was right for 42 of 43 molecules that react on heating, and 18 of 27 that leave whole, which misses. Another 5 of its slowest cases hadn't ended. No rate was checked for a precursor of Mo, Ru or Hf, on a native oxide, or for any precursor on a layer.", "definitions": "Energies are electronic ones, in eV, with no zero-point term. A binding energy, a top and a reaction energy count from the surface and the molecule apart, and are negative where they lie lower. A reaction's top is its highest saddle, or what stands in for one, and its products may lie higher still. Its barrier is that top above the whole molecule's bound state, as it's given. No barrier was searched between that state and the gas or a path's start, so the desorption barrier is taken as the binding's size. A reaction's values are those of the site where its path was followed, and its product may lie lower at another. A table of the fastest reaction's rates takes each method's own fastest at each temperature. But on a layer each reaction's way in from the gas was followed too, and gives the top where it's the harder step. A layer's loss counts from the intact layer, with any co-reactant apart. It's that of one of the better-held molecules, so a weaker one may go sooner, and the last ones later. A method that has no value for it is given r²SCAN+rVV10's in the fates. Those and the uptakes are a freshly dosed layer's, before any co-reactant. A star marks what is bound to the surface, and ·H a molecule or ligand that has taken up a hydrogen.", "rates": {"about": "Rates are by transition-state theory, from each named method's energies on r²SCAN+rVV10's structures, with a value for each temperature. The spread is the range of the methods' logarithms. rev-vdW-DF2 and optB88-vdW are close kin, so their agreement shows little. Gases are ideal, with their translation, rigid rotation, symmetry number and spin. Calculated vibrations are r²SCAN+rVV10's harmonic ones, of the whole molecule and of the surface's light atoms that it engages. A small imaginary one counts as real, and any under 50 cm⁻¹ is raised to that. Estimated vibrations come from a rule of ours, which turns a gas's rigid motions into soft vibrations and is fitted to calculated ones, so their prefactors are only typical ones. On 919 calculated states, most of them outside that fit, it misses the free energy's thermal part by 12% on average (about 13-fold in a rate at 280 °C), and by far more with bulky ligands, so it's shifted to match a like calculated state where there is one. For a bulky precursor that is bonded or reacting on an insulator's layer, that shift instead comes from fits of ours to how tightly its structure is held, made on about 4,000 calculated states. With each face left out in turn, they miss those states' thermal part by 5% on average (about threefold in a rate at 250 °C). They're less sure in the most crowded states, and at a top that is no saddle. On a conductor's layer the same fits are used, and are less sure, since they were made on insulators. They're corrected there by half of their mean miss on the clean face, for that precursor or else for others. Every site is taken to cover 0.2 nm², to match the calculated one, to ignore its neighbours and to trap each molecule that strikes it while it's empty. Desorption follows from that by detailed balance. “At once” marks a constant over kT/h, about 10¹³ s⁻¹, where this theory fails and no spread is given. A reaction's rate is how fast an unreacted site is converted for good, if that were its only reaction. A product can fall back until its by-product leaves, or until a further step uses it up, which is assumed to take a second. Only the time that a site spends unreacted is counted, so a rate can exceed that step's. A reaction with no barrier, whose product lies below the bound molecule, is taken straight from the gas, with no wait as that molecule, so its rate is an upper limit. A layer's group that leaves as a molecule counts as lost only once it's in the gas. An H atom that splits off an arriving molecule on a metal is assumed not to return. The rate includes the wait for a molecule, so it can't exceed the collisions, and methods that all reach that limit may still differ on the barrier. Tunnelling, other conformers and a weakly bound molecule's free gliding are left out, so the spread isn't the whole error. These are single steps on an ideal face, and not rates of growth.", "celsius": [150, 250, 350], "pressures_Pa": {"precursor": 10, "inhibitor": 100, "co-reactant": 100}}, "surfaces": {"Cu(111)": {"is": "bare Cu(111)", "work_function_eV": {"r²SCAN+rVV10": 4.93}}, "HfO₂": {"is": "amorphous HfO₂ with 6.7 OH per nm²", "note": "This is one patch of 1.2 nm² of one glass, whose sites differ from each other and from other patches'.", "slab's_band_edges_from_the_vacuum_eV": {"r²SCAN+rVV10": {"highest_filled": -5.69, "lowest_empty": -1.4}, "HSE06-D3(BJ)": {"highest_filled": -6.39, "lowest_empty": -1.07}}}}, "precursor_on_the_clean_surfaces": {"Cu(111)": {"cell": "0.88 nm², 64 atoms before the gas, 4×4 k-points and 510 eV", "doubts": ["Some of these results are doubtful; see the notes after them."], "whole_molecule": {"held_by": "3 bonds between its N and the face's Cu and 3 bonds between its Hf and the face's Cu", "shortest_distances_Å": {"its N to the face's Cu": 2.24, "its Hf to the face's Cu": 3.09}, "its_most_stretched_bond": "Hf–N, by 4%", "bader_charge_of_the_bound_molecule_e": 0.0, "binding_energy_eV": {"r²SCAN+rVV10": -1.37, "rev-vdW-DF2": -0.8, "optB88-vdW": -1.01, "spread": "0.57 eV (42%)"}, "vibrations": "calculated", "desorption": {"log10_prefactor_per_second_at_250_C": 21.4, "log10_rate_constant_per_second": {"r²SCAN+rVV10": [5.9, 8.9, 10.8], "rev-vdW-DF2": [12.6, "at once", "at once"], "optB88-vdW": [10.1, 12.3, "at once"], "spread": [6.7, null, null]}}}, "fastest_reaction_by_r²SCAN+rVV10_at_250_C": {"equation": "HfCp(NMe₂)₃ → C₁₁H₂₂HfN₃* + H*, by C–H scission", "doubts": ["Some of these results are doubtful; see the notes after them."], "sort": "scission of one of its C–H bonds", "lengths_at_its_top_Å": {"C–H, parting": 1.83}, "bader_charge_of_the_gas's_atoms_at_its_end_e": 0.03, "reaction_energy_eV": {"r²SCAN+rVV10": -0.87, "rev-vdW-DF2": -0.5, "optB88-vdW": -0.7, "spread": "0.37 eV (43%)"}, "vibrations": "calculated", "log10_prefactor_per_second_at_250_C": 15.0, "notes_on_the_results": {"doubts": ["By r²SCAN+rVV10 at 250 °C its H could return within a second, so its rate holds only if that H is carried off."]}}, "other_reactions": [{"equation": "HfCp(NMe₂)₃ → Hf(C₅H₅)(NMe₂)₂* + NMe₂*", "doubts": ["Some of these results are doubtful; see the notes after them."], "r²SCAN+rVV10": {"reaction_energy_eV": -1.3}, "notes_on_the_results": {"doubts": ["At 250 °C its product mostly falls back.", "On its path the molecule comes near its periodic image, so the values include that contact."]}}, {"equation": "HfCp(NMe₂)₃ → Hf(NMe₂)₃* + C₅H₅*", "doubts": ["Some of these results are doubtful; see the notes after them."], "r²SCAN+rVV10": {"reaction_energy_eV": -1.75}, "notes_on_the_results": {"doubts": ["Another proposed path, which might be lower, came to nothing in DFT.", "On its path the molecule comes near its periodic image, so the values include that contact.", "Its reaction energy is that of a lower form of the product, to which no way was calculated."]}}], "notes_on_the_results": {"doubts": ["The bound molecule comes within 2.3 Å of its periodic image, so its energy includes that contact."]}}, "HfO₂": {"cell": "1.19 nm², 105 atoms before the gas, 1×1 k-points and 540 eV", "doubts": ["Some of these results are doubtful; see the notes after them."], "whole_molecule": {"held_by": "1 bond between its Hf and the face's O, 1 bond between its N and the face's Hf and 1 hydrogen bond between its N and the face's H", "shortest_distances_Å": {"its Hf to the face's O": 2.12, "its N to the face's Hf": 2.43, "its N to the face's H": 1.7}, "its_most_stretched_bond": "Hf–N, by 14%", "bader_charge_of_the_bound_molecule_e": 0.07, "binding_energy_eV": {"r²SCAN+rVV10": -1.75, "rev-vdW-DF2": -1.42, "optB88-vdW": -1.76, "HSE06-D3(BJ)": -1.78, "ωB97M-V": -1.88, "spread": "0.46 eV (26%)"}, "vibrations": "calculated"}, "fastest_reaction_by_r²SCAN+rVV10_at_250_C": {"equation": "O–H* + HfCp(NMe₂)₃ → O–Hf(C₅H₅)(NMe₂)₂* + HNMe₂", "doubts": ["Some of these results are doubtful; see the notes after them."], "sort": "exchange of its NMe₂ with the face's O–H", "lengths_at_its_top_Å": {"O–H, parting": 1.12, "H–N, forming": 1.45, "Hf–O, forming": 2.11}, "reaction_energy_with_the_by_product_in_the_gas_eV": {"r²SCAN+rVV10": -1.68, "rev-vdW-DF2": -1.4, "optB88-vdW": -1.63, "HSE06-D3(BJ)": -1.87, "ωB97M-V": -1.83, "spread": "0.47 eV (28%)"}, "the_same_with_the_product_settled_to_a_lower_form_which_the_rates_do_not_use_eV": {"r²SCAN+rVV10": -1.89, "rev-vdW-DF2": -1.62, "optB88-vdW": -1.85, "HSE06-D3(BJ)": -2.09, "ωB97M-V": -2.02, "spread": "0.47 eV (25%)"}, "desorption_barrier_of_the_by_product_eV": {"r²SCAN+rVV10": 0.79, "rev-vdW-DF2": 0.63, "optB88-vdW": 0.79, "HSE06-D3(BJ)": 0.6, "ωB97M-V": 0.87, "spread": "0.27 eV (34%)"}, "vibrations": "calculated", "log10_prefactor_per_second_at_250_C": 12.5, "notes_on_the_results": {"doubts": ["Another proposed path, which might be lower, came to nothing in DFT."]}}, "other_reactions": [{"equation": "HfCp(NMe₂)₃ → Hf(C₅H₅)(NMe₂)₂* + NMe₂*", "doubts": ["Some of these results are doubtful; see the notes after them."], "r²SCAN+rVV10": {"reaction_energy_eV": -1.46}, "notes_on_the_results": {"doubts": ["No barrier was found.", "At 250 °C its product mostly falls back.", "Its path starts from a shallow minimum 1.08 eV above the bound molecule in r²SCAN+rVV10, so a molecule that has settled needs at least that much.", "On its path the molecule comes near its periodic image, so the values include that contact.", "Its reaction energy is that of a lower form of the product, to which no way was calculated."]}}, {"equation": "O–H* + HfCp(NMe₂)₃ → O–Hf(NMe₂)₃* + CpH", "doubts": ["Some of these results are doubtful; see the notes after them."], "r²SCAN+rVV10": {"reaction_energy_with_the_by_product_in_the_gas_eV": -0.36, "the_same_with_the_product_settled_to_a_lower_form_which_the_rates_do_not_use_eV": -1.19}, "notes_on_the_results": {"doubts": ["On its path the molecule comes near its periodic image, so the values include that contact."]}}], "notes_on_the_results": {"doubts": ["The face has rearranged under the bound molecule, in that 1 of its Hf–O bonds parted. The binding includes that, and no barrier to it was searched for."]}}}, "inhibitor_on_the_clean_surfaces": {"Cu(111)": {"cell": "0.88 nm², 64 atoms before the gas, 4×4 k-points and 540 eV", "whole_molecule": {"held_by": "1 bond between its O and the face's Cu", "shortest_distances_Å": {"its O to the face's Cu": 2.08}, "bader_charge_of_the_bound_molecule_e": -0.03, "binding_energy_eV": {"r²SCAN+rVV10": -0.67, "rev-vdW-DF2": -0.47, "optB88-vdW": -0.52, "spread": "0.20 eV (30%)"}, "vibrations": "calculated", "desorption": {"log10_prefactor_per_second_at_250_C": 16.1, "log10_rate_constant_per_second": {"r²SCAN+rVV10": [9.0, 10.4, 11.3], "rev-vdW-DF2": [11.4, 12.3, 12.9], "optB88-vdW": [10.8, 11.8, 12.5], "spread": [2.4, 1.9, 1.6]}}}, "fastest_reaction_by_r²SCAN+rVV10_at_250_C": {"equation": "AcOH → OAc* + H*, by O–H scission", "doubts": ["Some of these results are doubtful; see the notes after them."], "sort": "scission of its O–H bond", "lengths_at_its_top_Å": {"O–H, parting": 1.51}, "bader_charge_of_the_gas's_atoms_at_its_end_e": -0.95, "reaction_energy_eV": {"r²SCAN+rVV10": -1.16, "rev-vdW-DF2": -0.72, "optB88-vdW": -0.79, "spread": "0.44 eV (38%)"}, "vibrations": "calculated", "log10_prefactor_per_second_at_250_C": 13.1, "notes_on_the_results": {"doubts": ["By r²SCAN+rVV10 at 250 °C its H could return within a second, so its rate holds only if that H is carried off."]}}, "other_reactions": [{"equation": "AcOH → C₂H₃O₂* + H*, by C–H scission", "r²SCAN+rVV10": {"reaction_energy_eV": -0.23}}]}, "HfO₂": {"cell": "1.19 nm², 105 atoms before the gas, 1×1 k-points and 540 eV", "whole_molecule": {"held_by": "1 bond between its O and the face's Hf and 1 hydrogen bond between its H and the face's O", "shortest_distances_Å": {"its O to the face's Hf": 2.34, "its H to the face's O": 1.51}, "its_most_stretched_bond": "O–H, by 7%", "bader_charge_of_the_bound_molecule_e": -0.03, "binding_energy_eV": {"r²SCAN+rVV10": -1.33, "rev-vdW-DF2": -1.14, "optB88-vdW": -1.29, "HSE06-D3(BJ)": -1.31, "ωB97M-V": -1.31, "spread": "0.19 eV (14%)"}, "vibrations": "calculated", "desorption": {"log10_prefactor_per_second_at_250_C": 17.5, "log10_rate_constant_per_second": {"r²SCAN+rVV10": [2.5, 7.3], "rev-vdW-DF2": [4.8, 7.2, 8.9], "optB88-vdW": [3.0, 5.8, 7.7], "HSE06-D3(BJ)": [2.8, 5.6, 7.5], "ωB97M-V": [2.7, 5.6, 7.5]}}}, "fastest_reaction_by_r²SCAN+rVV10_at_250_C": {"equation": "OH* + AcOH → OAc* + H₂O", "sort": "condensation of its O–H with the face's O–H group", "lengths_at_its_top_Å": {"O–H, parting": 1.2, "H–O, forming": 1.23, "Hf–O, forming": 2.49}, "reaction_energy_with_the_by_product_in_the_gas_eV": {"r²SCAN+rVV10": -0.66, "rev-vdW-DF2": -0.55, "optB88-vdW": -0.63, "HSE06-D3(BJ)": -0.63, "ωB97M-V": -0.67, "spread": "0.12 eV (18%)"}, "desorption_barrier_of_the_by_product_eV": {"r²SCAN+rVV10": 0.53, "rev-vdW-DF2": 0.41, "optB88-vdW": 0.46, "HSE06-D3(BJ)": 0.51, "ωB97M-V": 0.46, "spread": "0.12 eV (23%)"}, "vibrations": "calculated and estimated", "log10_prefactor_per_second_at_250_C": 13.1}, "other_reactions": [{"equation": "AcOH → OAc* + H*, by O–H scission", "r²SCAN+rVV10": {"reaction_energy_eV": -1.57}, "notes_on_the_results": {"doubts": ["No barrier was found.", "At 250 °C its product mostly falls back."]}}]}}, "inhibitor_layers": {"Cu(111)": {"form": "a layer of C₂H₃O₂ from AcOH, held by O–Cu bonds (AcOH → C₂H₃O₂* + ½ H₂)", "molecules_in_the_cell": 10, "molecules_per_nm2": 6.7, "height_Å": 4.5, "bonds_to_the_face": {"O–Cu": {"for_each_molecule": 2.2, "mean_Å": 2.01}}, "share_of_the_face_hidden_from_above": 0.97, "widest_opening_from_above_Å": 0.6, "widest_opening_with_one_missing_Å": 2.1, "energy_of_adding_the_first_eV": {"r²SCAN+rVV10": -0.81, "rev-vdW-DF2": -0.52, "optB88-vdW": -0.62, "spread": "0.29 eV (36%)"}, "loss_by_heat": {"equation": "C₂H₃O₂* → C₂H₃O* + O*", "doubts": ["An acid's layer on a metal may also decompose by C–H scission, which wasn't searched, and so may go far sooner than this.", "Some of these results are doubtful; see the notes after them."], "reaction_energy_eV": {"r²SCAN+rVV10": 2.23, "rev-vdW-DF2": 2.28, "optB88-vdW": 2.32, "spread": "0.09 eV (4%)"}, "vibrations": "calculated and estimated", "log10_rate_of_crossing_its_top_per_molecule_per_second": {"r²SCAN+rVV10": [-14.0, -8.8, -5.3], "rev-vdW-DF2": [-14.0, -8.8, -5.3], "optB88-vdW": [-14.5, -9.2, -5.6], "spread": [0.5, 0.4, 0.3]}, "notes_on_the_results": {"doubts": ["By r²SCAN+rVV10 at 250 °C its product mostly falls back, so its rate of crossing is an upper limit on its decomposing by this path.", "In C₂H₃O₂* → C₂H₃O* + O* nothing was followed to the gas. Its products lie where the path ended, which may be far above their lowest places. So the molecule may decompose nearly as fast as it crosses that top.", "At the top of C₂H₃O₂* → CH₃* + CO₂ one of the face's Cu atoms is pulled 3.0 Å out of it. The top's energy includes that, so it isn't the reaction's on a flat face."]}}, "loss_by_H₂O": {"equation": "C₂H₃O₂* + H₂O → AcOH + OH*", "doubts": ["Some of these results are doubtful; see the notes after them."], "reaction_energy_with_the_by_product_in_the_gas_eV": {"r²SCAN+rVV10": 0.68, "rev-vdW-DF2": 0.58, "optB88-vdW": 0.72, "spread": "0.14 eV (21%)"}, "vibrations": "calculated", "log10_rate_per_molecule_per_second": {"r²SCAN+rVV10": [-0.4, 0.9, 1.3], "rev-vdW-DF2": [-1.0, -0.6, -0.3], "optB88-vdW": [-1.1, -0.4, -0.1], "spread": [0.7, 1.5, 1.6]}, "notes_on_the_results": {"doubts": ["This is of H₂O's binding. The face has rearranged under the bound molecule, in that 2 of its Cu–O bonds parted. The binding includes that, and no barrier to it was searched for."]}}}, "HfO₂": {"height_Å": 2.2, "bonds_to_the_face": {"C–Hf": {"for_each_molecule": 0.2, "mean_Å": 2.74}, "O–Hf": {"for_each_molecule": 2.4, "mean_Å": 2.26}}, "share_of_the_face_hidden_from_above": 0.95, "widest_opening_with_one_missing_Å": 1.4, "energy_of_adding_the_first_eV": {"r²SCAN+rVV10": -0.66, "rev-vdW-DF2": -0.55, "optB88-vdW": -0.63, "HSE06-D3(BJ)": -0.63, "ωB97M-V": -0.67, "spread": "0.12 eV (18%)"}, "loss_by_H₂O": {"equation": "C₂H₃O₂* + H₂O → AcOH + OH*", "doubts": ["Where a top has no imaginary vibration, its softest one is taken as the reaction's.", "Some of these results are doubtful; see the notes after them."], "reaction_energy_with_the_by_product_in_the_gas_eV": {"r²SCAN+rVV10": 0.88, "rev-vdW-DF2": 0.72, "optB88-vdW": 0.86, "ωB97M-V": 0.97}, "vibrations": "calculated", "log10_rate_per_molecule_per_second": {"r²SCAN+rVV10": [-5.6, -4.2, -3.2], "rev-vdW-DF2": [-6.4, -4.9, -3.8], "optB88-vdW": [-5.7, -4.3, -3.3], "HSE06-D3(BJ)": [-6.5, -5.0, -3.9], "ωB97M-V": [-6.0, -4.5, -3.5], "spread": [0.9, 0.7]}, "notes_on_the_results": {"doubts": ["Another proposed path, which might be lower, came to nothing in DFT.", "Its top has no imaginary vibration among the atoms that were moved, so it's very flat, or needs more of the face to move.", "The layer is crowded, in that its weakest molecule gains 0.8 eV less than a lone one in r²SCAN+rVV10. Any one molecule's loss can relieve that, so a fast loss may only thin the layer."]}}, "notes_on_the_results": {"doubts": ["At 200 °C, with the inhibitor at 100 Pa and what it gives off at 0.1 Pa, this layer's free energy is about 0.3 eV a cell above that of a layer of 7 molecules, by r²SCAN+rVV10 and a lone molecule's thermal terms. So it would fill only with more of the inhibitor, or less of that gas."]}}}, "precursor_on_a_full_layer": {"Cu(111)": {"cell": "1.48 nm², with 178 atoms in the slab and its layer, 2×2 k-points and a cutoff of 540 eV", "not_searched": ["The clean face's reaction HfCp(NMe₂)₃ → Hf(NMe₂)₃* + C₅H₅* wasn't searched here.", "The products of scission of its Hf–NMe₂ bond didn't keep their bonds as DFT relaxed them."], "whole_molecule": {"held_by": "no bond or hydrogen bond, going by distances", "shortest_distances_Å": {"its H to an inhibitor's H": 2.28}, "height_of_its_Hf_above_the_undisturbed_layer's_highest_heavy_atom_Å": 4.3, "bader_charge_of_the_bound_molecule_e": 0.01, "binding_energy_eV": {"r²SCAN+rVV10": -0.56, "rev-vdW-DF2": -0.5, "optB88-vdW": -0.77, "spread": "0.27 eV (48%)"}, "vibrations": "estimated", "desorption": {"log10_rate_constant_per_second": {"r²SCAN+rVV10": ["at once", "at once", "at once"], "rev-vdW-DF2": ["at once", "at once", "at once"], "optB88-vdW": [11.3, 12.8, "at once"]}}}, "fastest_reaction_by_r²SCAN+rVV10_at_250_C": {"equation": "HfCp(NMe₂)₃ → C₁₁H₂₂HfN₃* + H*, by C–H scission", "doubts": ["Some of these results are doubtful; see the notes after them."], "sort": "scission of one of its C–H bonds", "lengths_at_its_top_Å": {"C–H, parting": 1.91}, "reaction_energy_eV": {"r²SCAN+rVV10": 0.78, "rev-vdW-DF2": 0.99, "optB88-vdW": 0.66, "spread": "0.33 eV (42%)"}, "vibrations": "estimated", "log10_prefactor_per_second_at_250_C": 10.8, "notes_on_the_results": {"doubts": ["By r²SCAN+rVV10 at 250 °C its H could return within a second, so its rate holds only if that H is carried off.", "Its product has a HfC₁₁H₂₂N₃ with no bond to the face or the layer. Whether that would stay wasn't calculated.", "The search moved inhibitors by up to 1.6 Å across the face, and the energies include that. No barrier to those moves was calculated, so the layer may block more than this shows."]}}}, "HfO₂": {"cell": "1.19 nm², with 145 atoms in the slab and its layer, 1×1 k-points and a cutoff of 540 eV", "whole_molecule": {"held_by": "no bond or hydrogen bond, going by distances", "shortest_distances_Å": {"its H to an inhibitor's O": 2.45}, "height_of_its_Hf_above_the_undisturbed_layer's_highest_heavy_atom_Å": 1.8, "bader_charge_of_the_bound_molecule_e": 0.02, "binding_energy_eV": {"r²SCAN+rVV10": -0.96, "rev-vdW-DF2": -0.8, "optB88-vdW": -1.17, "HSE06-D3(BJ)": -0.93, "ωB97M-V": -1.1, "spread": "0.37 eV (39%)"}, "vibrations": "estimated", "desorption": {"log10_prefactor_per_second_at_250_C": 19.1, "log10_rate_constant_per_second": {"r²SCAN+rVV10": [9.1, 11.0, 12.3], "rev-vdW-DF2": [10.9, 12.5, "at once"], "optB88-vdW": [6.5, 8.9, 10.5], "HSE06-D3(BJ)": [9.3, 11.2, 12.4], "ωB97M-V": [7.3, 9.6, 11.1], "spread": [4.4, 3.6, null]}}}, "reactions": "The layer leaves no site for exchange of its NMe₂ with the face's O–H. The clean face's reaction O–H* + HfCp(NMe₂)₃ → O–Hf(NMe₂)₃* + CpH wasn't searched here. The clean face's reaction HfCp(NMe₂)₃ → Hf(C₅H₅)(NMe₂)₂* + NMe₂* wasn't searched here. The products of an attack at the O that anchors the inhibitor, with a ligand going to the face's Hf didn't keep their bonds as DFT relaxed them."}}, "precursor_on_a_layer_with_one_molecule_missing": {"Cu(111)": {"cell": "1.48 nm², with 171 atoms in the slab and its layer, 2×2 k-points and a cutoff of 540 eV", "not_searched": ["The clean face's reaction HfCp(NMe₂)₃ → Hf(NMe₂)₃* + C₅H₅* wasn't searched here."], "whole_molecule": {"held_by": "no bond or hydrogen bond, going by distances", "shortest_distances_Å": {"its H to an inhibitor's C": 2.45}, "height_of_its_Hf_above_the_undisturbed_layer's_highest_heavy_atom_Å": 2.7, "bader_charge_of_the_bound_molecule_e": 0.01, "binding_energy_eV": {"r²SCAN+rVV10": -0.75, "rev-vdW-DF2": -0.49, "optB88-vdW": -0.87, "spread": "0.38 eV (51%)"}, "vibrations": "estimated", "desorption": {"log10_prefactor_per_second_at_250_C": 19.1, "log10_rate_constant_per_second": {"r²SCAN+rVV10": [11.4, 12.9, "at once"], "rev-vdW-DF2": ["at once", "at once", "at once"], "optB88-vdW": [10.1, 11.9, 13.0]}}}, "fastest_reaction_by_r²SCAN+rVV10_at_250_C": {"equation": "HfCp(NMe₂)₃ → C₁₁H₂₂HfN₃* + H*, by C–H scission", "doubts": ["Some of these results are doubtful; see the notes after them."], "sort": "scission of one of its C–H bonds", "lengths_at_its_top_Å": {"C–H, parting": 1.85}, "reaction_energy_eV": {"r²SCAN+rVV10": 0.15, "rev-vdW-DF2": 0.37, "optB88-vdW": 0.01, "spread": "0.36 eV (240%)"}, "vibrations": "estimated", "log10_prefactor_per_second_at_250_C": 11.2, "notes_on_the_results": {"doubts": ["By r²SCAN+rVV10 at 250 °C its H could return within a second, so its rate holds only if that H is carried off.", "Its saddle wasn't followed down to the reactants and the products.", "Its product has a HfC₁₁H₂₂N₃ with no bond to the face or the layer. Whether that would stay wasn't calculated."]}}, "other_reactions": [{"equation": "[C₂H₃O₂]* + HfCp(NMe₂)₃ → NMe₂* + [C₂H₃O₂]Hf(C₅H₅)(NMe₂)₂*, where the inhibitor's group is in square brackets, and the product has changes beyond this equation (1 C–N bond formed with an inhibitor's C)", "doubts": ["Some of these results are doubtful; see the notes after them."], "r²SCAN+rVV10": {"reaction_energy_eV": -0.41}, "notes_on_the_results": {"doubts": ["Its saddle wasn't followed down to the reactants and the products.", "Other bonds changed too, or an inhibitor was pushed up, and the energies include that."]}}]}, "HfO₂": {"cell": "1.19 nm², with 140 atoms in the slab and its layer, 1×1 k-points and a cutoff of 540 eV", "not_searched": ["The clean face's reaction O–H* + HfCp(NMe₂)₃ → O–Hf(NMe₂)₃* + CpH wasn't searched here.", "The clean face's reaction HfCp(NMe₂)₃ → Hf(C₅H₅)(NMe₂)₂* + NMe₂* wasn't searched here."], "whole_molecule": {"held_by": "no bond or hydrogen bond, going by distances", "shortest_distances_Å": {"its H to an inhibitor's O": 2.45}, "height_of_its_Hf_above_the_undisturbed_layer's_highest_heavy_atom_Å": 2.6, "bader_charge_of_the_bound_molecule_e": 0.02, "binding_energy_eV": {"r²SCAN+rVV10": -0.78, "rev-vdW-DF2": -0.7, "optB88-vdW": -1.01, "HSE06-D3(BJ)": -0.82, "ωB97M-V": -0.9, "spread": "0.31 eV (40%)"}, "vibrations": "estimated", "desorption": {"log10_prefactor_per_second_at_250_C": 19.1, "log10_rate_constant_per_second": {"r²SCAN+rVV10": [11.1, 12.6, "at once"], "rev-vdW-DF2": [12.1, "at once", "at once"], "optB88-vdW": [8.4, 10.5, 11.8], "HSE06-D3(BJ)": [10.7, 12.3, "at once"], "ωB97M-V": [9.7, 11.5, 12.7], "spread": [3.7, null, null]}}}, "other_reactions": [{"equation": "[C₂H₃O₂]* + HfCp(NMe₂)₃ → NMe₂* + [C₂H₃O₂]Hf(C₅H₅)(NMe₂)₂*, where the inhibitor's group is in square brackets", "doubts": ["Some of these results are doubtful; see the notes after them."], "r²SCAN+rVV10": {"reaction_energy_eV": 1.01}, "notes_on_the_results": {"doubts": ["At 250 °C its product mostly falls back.", "Other bonds changed too, or an inhibitor was pushed up, and the energies include that."]}}], "notes_on_the_results": {"doubts": ["The precursor binds less strongly here than on the full layer. That layer's pose was tried here too, less the missing molecule, and did worse than there."]}}}, "comparison": {"about": "These are calculated steps on ideal slabs, and no forecast of whether or where a film grows, even where the methods agree. A rule that we built on such steps called 22 of 50 published cases of selective deposition rightly (44%), where always saying “no selectivity” gets 25. What follows comes from the same states as the rates above. The precursor's uptake is how often an empty site gains it for at least a second. Where the bound molecule stays that long, every collision is assumed to count, less any that a calculated saddle before that state turns back. Otherwise it's the collisions times the chance of its likeliest reaction that leaves its central atom there. It has a range where a product can fall back or carry that atom off, or where the whole molecule, if it ignored its neighbours, would fill most sites but leaves within a second, as the further step that uses that state up takes a second or no time. Where r²SCAN+rVV10 has a by-product leave within that second, its calculated exit is the further step, and gives no range. By our own criterion the inhibitor stays where a lone molecule takes the layer's form within 100 s at 100 Pa, and then can't return to the gas within a second. A form that loses an H to a metal, or an acidic one to a bare metallic nitride's N or a metal's adsorbed O (whose hop to the metal is assumed), stays instead unless it's over 0.2 eV uphill in free energy, with that H adsorbed or gone as H₂ at 0.1 Pa, and always where we lack the H's energy. The layer is then taken to be complete, unless heat removes one of its molecules, or takes one over the top of a scission on a metal (other than a β hydrogen's), within a second, which may only thin it, and the precursor then has no rate. Nor has it where a form that wouldn't last crosses such a top, or loses one of two fragments other than H, sooner than it returns to the gas. Otherwise, where no form stays the surface is taken to be clean, though a few molecules may still break there, and where only another form does, whose layer wasn't calculated, the precursor has no rate. A layer is full by our own cut-off on what a further molecule gains, and a missing molecule's site is as it was before the inhibitor came. Further bonds, cross-links and reactions of a molecule's leftover ligands are left out, and only a few sorts of loss were searched. A form that has given off a by-product is assumed not to return, though on a hydroxylated oxide it might, by taking a neighbouring OH's proton.", "the_inhibitor's_fate": {"Cu(111)": {"note": "These leave out a possible way of decomposing, which wasn't searched.", "r²SCAN+rVV10": ["stays", "stays", "stays"], "rev-vdW-DF2": ["stays", "stays", "stays but may not fill its layer"], "optB88-vdW": ["stays", "stays", "stays"]}, "HfO₂": {"note": "These leave out its decomposition, which has no calculated rate.", "r²SCAN+rVV10": ["stays but may not fill its layer", "stays but may not fill its layer", "stays but may not fill its layer"], "rev-vdW-DF2": ["stays but may not fill its layer", "stays but may not fill its layer", "stays but may not fill its layer"], "optB88-vdW": ["stays", "stays", "stays"], "HSE06-D3(BJ)": ["stays but may not fill its layer", "stays but may not fill its layer", "stays but may not fill its layer"], "ωB97M-V": ["stays but may not fill its layer", "stays but may not fill its layer", "stays"]}}, "log10_of_the_precursor's_uptake_on_Cu(111)_over_that_on_HfO₂": {"without the inhibitor": {"r²SCAN+rVV10": [0.0, -0.1, -0.8], "rev-vdW-DF2": [-1.6, -2.5, -2.8], "optB88-vdW": [-0.1, -0.8, -1.6], "spread": [1.6, 2.4, 2.0]}}, "at_250_C": {"the inhibitor": "By r²SCAN+rVV10, on Cu(111) the inhibitor stays, and on HfO₂ it stays but may not fill its layer. On Cu(111) the layer's form lasts only if the H that it loses is carried off. On Cu(111) H₂O removes a better-held molecule of the layer in about 10^-1 s (C₂H₃O₂* + H₂O → AcOH + OH*, +0.7 eV). What that leaves can differ from the calculated gap. On Cu(111) the layer may decompose far sooner than calculated, by a scission that wasn't searched. On HfO₂ the full layer's free energy is about 0.3 eV a cell above that of 7 of its 8 molecules, with its by-product at 0.1 Pa, so it may not fill. On HfO₂ no rate is given for the layer's loss by heat. The film's own surface is like HfO₂, so in this model further doses of the inhibitor would fare on the film as they do there.", "without the inhibitor": "By r²SCAN+rVV10, on Cu(111) the precursor is taken up by reacting (HfCp(NMe₂)₃ → C₁₁H₂₂HfN₃* + H*, by C–H scission), at about 10^4 s⁻¹. On Cu(111) that holds only if the H that it loses doesn't return, which is unlikely unless it reacts further, as the step is uphill in free energy even with that H gone as H₂. On HfO₂ the precursor is taken up by reacting (O–H* + HfCp(NMe₂)₃ → O–Hf(C₅H₅)(NMe₂)₂* + HNMe₂), at about 10^4 s⁻¹. Its calculated uptake is within tenfold on the two by r²SCAN+rVV10 and optB88-vdW, but at least tenfold faster on HfO₂ by rev-vdW-DF2. It's over 1 s⁻¹ on both by all 3 methods."}}, "run_times": {"about": "Measured hours of all the calculations that this pair draws on, most of which other records share. A card is a GPU.", "programs": ["dft", "dft", "PET-MAD-S 1.6.0", "dft-python", "simple-dftd3 1.7"], "r²SCAN+rVV10": {"core_hours": 2054.35, "card_hours": 0.13}, "rev-vdW-DF2": {"core_hours": 234.86}, "optB88-vdW": {"core_hours": 254.14}, "HSE06-D3(BJ)": {"core_hours": 7.59, "card_hours": 0.3}, "ωB97M-V": {"core_hours": 29.9, "card_hours": 0.65}, "searches, and other runs": {"core_hours": 1226.25, "card_hours": 0.42}}}